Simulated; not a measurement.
{"formula": "Mn", "space_group": "P4_132", "property": "dilute substitutional solute", "of": {"solute": "Cu"}, "method": {"name": "r²SCAN supercell, relaxed in a fixed cell and corrected for its strain", "program": "dft", "known_error": "In pure non-magnetic metals, plain r²SCAN missed 22 measured heats of solution by 0.13 eV on average and up to 0.5, 32 changes of volume by 0.6 Å³ and up to 3.8, with transition metals' the worst, and 18 bindings with a vacancy by 0.07 eV and up to 0.2, and all three heats at saturation were 0.3 to 0.7 eV too high; no magnet was checked in this functional."}, "notes": ["An element's sites are numbered in the order in which the structure lists them.", "The remaining notes are on the crystal's structure and ground state.", "A real form can lie above another if it is made at high pressure or temperature. DFT can also misrank two forms, as r²SCAN puts rutile above anatase, and hcp Co above bcc.", "r²SCAN can give a metal moments that are too large, or that the real one lacks, and can choose the wrong order.", "r²SCAN's large moments on Mn made several metals' volumes over 5% too large in our tests."], "caution": "The crystal's structure or ground state is in some doubt; see the notes after the results.", "values": {"replaces": "Mn", "site": ["Mn", "12d", 0.125, 0.1975, 0.4475], "heat_of_solution_from_its_element_eV": 0.17, "the_same_with_the_replaced_atom_put_in_its_reference_form_eV": 0.15, "heat_of_solution_at_saturation_eV": null, "change_of_volume_Å3_per_solute_atom": -2.1}, "structure": {"cell": {"a": 6.586}, "sites": [["Mn", "8c", 0.0594, 0.0594, 0.0594], ["Mn", "12d", 0.125, 0.1975, 0.4475]], "relaxed_in": "r²SCAN", "starting_structure": "a measured one from the Crystallography Open Database"}, "ground_state": {"method": "r²SCAN", "program": "dft", "energy_above_hull_meV_per_atom": 21, "magnetic_order": "antiferromagnetic"}, "notes_on_the_results": {"notes": ["One atom of Cu took the place of one of Mn in an antiferromagnetic supercell of 60 atoms that repeats every 9.3 Å, and the atoms were relaxed in the fixed cell. Each of three unlike sites was calculated.", "Its heat of solution on Mn2 is 0.17 eV, counted from fcc Cu (space group Fm-3m). The heat would be 0.19 eV on Mn2 and 0.30 eV on Mn1. At saturation the heat on Mn2 is 0.52 eV, with a chemical potential, counted from the element at 0 K, of −0.36 eV for Cu, in equilibrium with elemental Mn and solid Mn₂Cu from our own calculations. That heat depends on how stable solid Mn₂Cu really is, for which only a predicted structure was used. The higher the heat at saturation, the less dissolves. The host lies 20 meV per atom above the reference form of its element. The replaced atom is counted as joining the host itself, but the solute's chemical potential at saturation is the one beside that form, so where a compound sets it, that heat is lower than it would be beside the host. The heat at saturation isn't settled for this form of the host, and is only for information.", "With the Cu on Mn2, relaxing moves the nearest atoms: 12 Mn by 0.02 Å inwards on average. The Cu ends 0.04 Å off the site, and as nearest neighbours has 12 Mn at 2.68 to 2.85 Å. By the cell's stress and the host's bulk modulus, each atom of Cu would shrink the crystal by 2.1 Å³, or 15% of a mean atom's volume. The Cu itself has next to no moment. The cell has a net moment of 4.12 μB.", "On Mn2 the Cu would change the volume by −1.7 Å³, and has 12 Mn at 2.68 to 2.82 Å. On Mn1 it would change the volume by +0.2 Å³, and has 12 Mn at 2.44 to 2.78 Å.", "No site between the atoms was calculated. Each cell was relaxed again after the Cu had been pushed 0.3 Å off its place, so that no symmetry could hold it. That gained no more than 0.02 eV. A lower form may still have been missed. Zero-point motion and the entropy of vibrations are left out.", "The remaining notes are on the crystal's structure and ground state.", "Its volume ends 13% larger than in the measured structure from which it began, which is beyond the usual error.", "The crystal lies 21 meV per atom above another structure of this formula, in space group Im-3m.", "A non-collinear magnetic order, of which none was calculated, is likely to be lower.", "In its magnetic order, a distortion strains the crystal by up to 0.9% and shifts atoms by up to 0.04 Å, which is averaged out in the structure that is given."]}, "run_times": {"this_property": ["Choice of a supercell: 2 s on 16 vCPUs (AMD EPYC).", "r²SCAN single point (20 atoms, 540 k-points, spin-polarised): 2.2 min on 16 vCPUs (AMD EPYC).", "r²SCAN single point, 11 runs (spin-polarised): from 77 s (60 atoms, 18 k-points) to 12 min (60 atoms, 180 k-points) on 16 vCPUs (AMD EPYC), summing to 44 min.", "r²SCAN relaxation in a fixed cell, 9 runs (60 atoms, 18 k-points, spin-polarised): from 1.7 min (4 steps) to 3.8 min (5 steps) on 16 vCPUs (AMD EPYC), summing to 26 min.", "Together these used 19 vCPU-hours.", "Its runs, timed or not, include those on the perfect crystal, but not any shared ones behind its elements' energies and its competing phases."]}}